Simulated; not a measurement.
{"formula": "Er2O2S", "space_group": "P-3m1", "property": "electric field gradients and quadrupole couplings", "method": {"name": "r²SCAN", "program": "our DFT code", "known_error": "In our tests on 74 crystals, 83 quadrupole couplings of various elements lay typically 10% from the measured ones, and within 25% four times in five, though small ones can be far off."}, "notes": ["The gradients are for atoms at rest. Vzz is the tensor's principal value of largest size. A coupling is the size of eQVzz/h, for the isotope's tabulated quadrupole moment Q (Stone, IAEA, INDC(NDS)-0833, 2021).", "Any hyperfine field from the 4f moments of Er is left out.", "The remaining notes are on the crystal's structure and ground state.", "Er is calculated as trivalent, with its 4f electrons held in the core, so their moment and levels are left out. Its PAW file is pslibrary's, regenerated with an added f projector that was set by agreement with VASP.", "The gap in r²SCAN is usually too narrow, but the 4f levels that are left out, above all Pr's and Tb's, can really lie inside a wide gap, and make the real one narrower still."], "values": {"sites": {"Er": {"Vzz_1e21_V_per_m2": null}, "O": {"Vzz_1e21_V_per_m2": -1.66, "asymmetry": 0.0, "Vzz_axis": "along c (towards a neighbouring Er)", "isotope": "17O", "quadrupole_coupling_size_MHz": 1.03, "highest_NQR_line_MHz": 0.308}, "S": {"Vzz_1e21_V_per_m2": 1.8, "asymmetry": 0.0, "isotope": "33S", "quadrupole_coupling_size_MHz": 3.02, "highest_NQR_line_MHz": 1.51}}}, "structure": {"cell": {"a": 3.739, "c": 6.522}, "sites": [["Er", "2d", "1/3", "2/3", 0.2836], ["O", "2d", "1/3", "2/3", 0.6289], ["S", "1a", 0, 0, 0]], "relaxed_in": "r²SCAN", "starting_structure": "a calculated one from the Materials Project"}, "ground_state": {"method": "r²SCAN", "program": "our DFT code", "energy_above_hull_meV_per_atom": 0, "magnetic_order_without_4f_moments": "none"}, "notes_on_the_results": {"notes": ["In 10²¹ V/m², Vzz comes out as +2.64 (asymmetry 0.00) at Er. That isn't given as a value, since the 4f electrons are frozen as a round shell, which leaves out their own gradient.", "By Löwdin's projections, O's p orbital along the axis of Vzz holds 1.68 electrons, and the two across it 1.65 each on average. These counts move charge from anions to cations, so they compare only between sites with like neighbours, and to about 0.03 electron. In our tests an imbalance of under 0.2 electron followed the gradient poorly."]}, "run_times": {"this_property": ["Our DFT code, r²SCAN single point with electric field gradients (5 atoms, 576 k-points): 4 s on 4 vCPUs (AMD EPYC).", "Our DFT code, r²SCAN single point (5 atoms, 576 k-points): 11 s on 4 vCPUs (Intel Xeon).", "Together these used 60 vCPU-seconds."]}}